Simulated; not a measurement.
{"formula": "PdAuO2", "space_group": "C2/m", "property": "optical response and colour of a metal", "method": {"name": "r²SCAN", "program": "dft", "known_error": "In our tests on 21 metals, its reflectance near 633 nm missed the measured one by 4 percentage points in the median, but by 19 to 28 in copper, TiN and AuAl₂, and in an earlier test by 38 in VN."}, "notes": ["The spectrum is that of independent particles, without local fields or spin–orbit coupling. The free electrons' damping isn't calculated, but taken as 0.1 eV. The transitions between bands are smeared by 0.1 eV, and their lifetimes, which would smooth peaks and dips, are left out.", "A reflectance is a flat surface's at normal incidence, and the colour is that of its mirror reflection in daylight. They and ε are means over polarisations. The film is free-standing and has that mean ε, and the sunlight is AM1.5G. The sphere is far smaller than the wavelength, and a value for a range is a mean over photon energy. The dip is the lowest clear local minimum from 390 to 750 nm, and its place is only rough.", "r²SCAN puts the filled d bands of Au too high, so any transitions from them begin too low, in a true metal by some tenths of an eV."], "caution": "Some of these results are doubtful; see the notes after them.", "values": {"unscreened_plasma_energy_of_free_electrons_eV": null, "polarisation_of_plasmon_and_onset": "none, as they are those of the mean ε", "lowest_plasmon_eV": null, "interband_onset_eV": null, "reflectance_percent": {"450 nm": 28, "550 nm": 36, "633 nm": 39, "650 nm": 39}, "permittivity_at_633_nm": {"ε1": 6.5, "ε2": 12}, "dip_in_reflectance": {"wavelength_nm": 460, "reflectance_percent": 28}, "interband_ε2": {"0.5 eV": 5.0, "0.75 eV": 18, "1 eV": 15, "1.25 eV": 13, "1.5 eV": 11, "2 eV": 12, "3 eV": 7.9, "5 eV": 5.5}, "colour_CIELAB": {"L*": 66, "a*": 1, "b*": 10, "C*": 10}, "sunlight_absorbed_by_an_opaque_piece_percent": 61, "daylight_through_a_10_nm_film_percent": 43, "width_of_hyperbolic_range_eV": 0.0, "absorption_of_a_small_sphere_in_water_um2_per_um3": {"400 to 700 nm": 15, "700 to 1350 nm": 5.6}, "mean_interband_ε2_from_800_to_2500_nm": 14}, "structure": {"cell": {"a": 12.44, "b": 3.043, "c": 6.188, "beta": 108.71}, "sites": [["Pd", "2a", 0, 0, 0], ["Pd", "2d", 0, 0.5, 0.5], ["Au", "4i", 0.2331, 0, 0.7858], ["O", "4i", 0.0601, 0, 0.7252], ["O", "4i", 0.4003, 0, 0.8366]], "relaxed_in": "r²SCAN", "starting_structure": "a calculated one from the Materials Project"}, "ground_state": {"method": "r²SCAN", "program": "dft", "energy_above_hull_meV_per_atom": 41, "magnetic_order": "none"}, "notes_on_the_results": {"notes": ["In this method it is a semimetal, whose few free carriers depend on how the Fermi level is smeared. Their plasma energy comes out about 0.4 eV (0.5 along b, 0.4 at 7° from a and 0.3 nearly perpendicular to the ab plane), which is too rough to count as a value, and the plasmon gets none either.", "Up to 8 eV, the mean ε₂ of the transitions between bands has local peaks of 18 at 0.8 eV, 10 at 3.8 eV and 6.2 at 6.1 eV. It is already over 1 at 0.3 eV, the lowest energy that is looked at, so no onset is given.", "At 633 nm, depending on the polarisation, the reflectance runs from 37 to 41%, a contrast of 4 points.", "Between 0.5 and 5 eV, a small sphere of it in water absorbs with its most prominent peak at 2.56 eV, where its cross-section for each volume is 20 μm² per μm³ and ε is 0.08 + 5.8i for the polarisation that absorbs most. By 5 eV that cross-section has risen further, to 61. The sphere's plasmon needs ε₁ near −3.5 and a small ε₂.", "From 5.66 eV to 8 eV, the highest that is looked at, ε₁ is negative for one polarisation and positive for another, and that is the widest of several such stretches. But to count as hyperbolic it has to be larger in size than ε₂ in both, and no such range is 0.05 eV wide. Within that stretch it comes nearest at 7.84 eV, where ε is −0.76 + 1.9i along b and 1.1 + 2.8i at 17° from a.", "The remaining notes are on the crystal's structure and ground state.", "Learned potentials relaxed some other structures of this formula and put them higher, and DFT didn't calculate them, so one may still be lower.", "The ground state's bands, in r²SCAN, touch or overlap only slightly, and that functional can close a real gap.", "Spin–orbit coupling takes the ground state's density of states at the Fermi level from 0.10 to 0.13 per eV per atom."]}, "run_times": {"this_property": ["r²SCAN single point with independent-particle optics (8 atoms, 525 k-points, 45 empty bands, k·p interpolation between the k-points): 21 min on 4 vCPUs (AMD EPYC)."]}}